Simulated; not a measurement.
{"formula": "Er2CdS4", "space_group": "Fd-3m", "property": "relaxed structure and ground state", "method": {"name": "revPBE+D3", "program": "our DFT code", "in_general": "The crystal is relaxed with density functional theory in our DFT code, a plane-wave PAW code, using revPBE+D3, with spin. That is revPBE, a GGA functional, with the D3(BJ) correction for dispersion forces. DFT starts from a learned potential's guess (PET-MAD or PET-OMat) where that lies near the starting structure, and from the starting structure too where the guess goes far. A few collinear magnetic orders are tried wherever a moment survives, and the relaxation keeps the starting symmetry unless such an order lowers it. All this is at 0 K, for perfectly ordered crystals, without zero-point energy, spin–orbit coupling or a Hubbard U.", "caveats": ["Holding 4f in the core can leave false steps in formation energy against La and Lu, which keep it in the valence. We haven't measured them in revPBE+D3. A frozen 4f shell overstates the lanthanides' contraction. In our r²SCAN tests against measured cells, insulators' volumes were typically 2% too large with Pr or Nd and 1 to 2% too small with Dy to Tm, against 0.5% too large with Y, La or Lu.", "Our PAW files hold the 4f electrons of Er in the core, as those of a trivalent ion, so its 4f moments and levels are left out unless a method treats that shell by name."]}, "notes": ["Er is calculated as trivalent, with its 4f electrons held in the core, so their moment and levels are left out. Its PAW file is pslibrary's, regenerated by Quantum ESPRESSO 7.5's atomic code with an added f projector that was set by agreement with VASP.", "Holding 4f in the core can leave false steps in formation energy against La and Lu, which keep it in the valence. We haven't measured them in revPBE+D3. A frozen 4f shell overstates the lanthanides' contraction. In our r²SCAN tests against measured cells, insulators' volumes were typically 2% too large with Pr or Nd and 1 to 2% too small with Dy to Tm, against 0.5% too large with Y, La or Lu."], "structure": {"origin_choice": 2, "cell": {"a": 11.063}, "sites": [["Er", "16c", 0, 0, 0], ["Cd", "8b", 0.375, 0.375, 0.375], ["S", "32e", 0.2429, 0.2429, 0.2429]], "relaxed_in": "revPBE+D3", "starting_structure": "a measured one from the Crystallography Open Database", "before_relaxation": {"space_group": "Fd-3m", "origin_choice": 2, "cell": {"a": 11.1}, "sites": [["Er", "16c", 0, 0, 0], ["Cd", "8b", 0.375, 0.375, 0.375], ["S", "32e", 0.2409, 0.2409, 0.2409]]}}, "values": {"volume_Å3_per_atom": 24.18, "density_g_per_cm3": 5.64, "formation_energy_eV_per_atom": -1.743, "band_gap_eV": 1.18, "least_direct_gap_eV": 1.18, "magnetic_order_without_4f_moments": "none"}, "measured": ["Measured at an unlisted temperature: a = 11.100 Å (Tomas et al., Materials Research Bulletin 13, 857, 1978; COD 1525393). The relaxed volume is 1.0% smaller. In the measured cell, the relaxed fractional coordinates put every atom within 0.04 Å of its measured place."], "notes_on_the_results": {"notes": ["Relaxed Er₂CdS₄: space group Fd-3m, 14 atoms in the primitive cell, 24.18 Å³ per atom, 5.64 g/cm³", "Neighbours: Er has 6 S at 2.69 Å [ErS₆ octahedron, angles 87 to 93°]. Cd has 4 S at 2.53 Å [CdS₄ tetrahedron]. S has 1 Cd at 2.53 Å and 3 Er at 2.69 Å. The shortest Er–Er distance is 3.91 Å.", "Formation energy: −1.743 eV per atom, from hcp Er (space group P6_3/mmc), hcp Cd (space group P6_3/mmc) and orthorhombic S₈ (space group Fddd).", "Magnetism: no moments survive from a start with parallel spins. Er's 4f moment is left out, since its 4f electrons are held in the core.", "Band gap (revPBE+D3): 1.18 eV, direct, at Γ."]}, "run_times": {"this_calculation": ["Our DFT code, revPBE+D3 single point, 2 runs (14 atoms): 17 s (5×5×5 k-mesh) and 24 s (3×3×3 k-mesh, spin-polarised) on 4 vCPUs (Intel Xeon).", "Our DFT code, revPBE+D3 relaxation (14 atoms, 3×3×3 k-mesh, 5 steps): 40 s on 4 vCPUs (Intel Xeon).", "Our DFT code, revPBE+D3 single point with band energies, 2 runs (14 atoms, 3×3×3 k-mesh): 11 s (bands at 2 k-points) and 14 s (bands at 20 k-points) on 4 vCPUs (Intel Xeon).", "s-dftd3, D3 dispersion energies at several volumes (14 atoms): 2 s on 4 vCPUs (AMD EPYC).", "Together these used 7.2 vCPU-minutes."]}}